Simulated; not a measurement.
{"formula": "MgCu2", "space_group": "Fd-3m", "property": "surface energy and work function", "of": {"face": "(1 0 0)", "terminations": ["Mg, with 2 Cu at 0.87 Å beneath it as cut", "2 Cu, with Mg at 0.87 Å beneath it as cut"]}, "method": {"name": "r²SCAN on a slab", "program": "dft", "known_error": "In our r²SCAN tests, work functions were 0.2 eV too low on average and up to 0.7 (37 faces of 16 crystals), and five elements' mean surface energies within 21% of measurement; compounds' are untested."}, "notes": ["The surface stress is rough: in our test on one face of a metal, it went from 0.8 to 1.9 N/m with the mesh and the thickness.", "The cut breaks 41.3 Mg–Cu (2.88 Å), 16.5 Cu–Cu (2.46 Å) and 8.3 Mg–Mg (3.01 Å) bonds per nm², for the two new faces together.", "The slab's two sides differ, so its energy and stress are their means, and any pair of numbers is in the order of the terminations.", "The slab is bare and stoichiometric. A learned potential (PET-OMat) chose its cut and starting positions, from which r²SCAN relaxed it, with its middle held. A reconstruction may have been missed, and no other thickness was tried."], "values": {"mean_surface_energy_J_per_m2": 1.47, "work_function_eV": [3.65, 4.23], "mean_tensile_surface_stress_averaged_over_directions_N_per_m": 0.8, "outer_atoms_move_out_from_slab_middle_A": [{"Mg": -0.14}, {"Cu": -0.16}]}, "structure": {"origin_choice": 2, "cell": {"a": 6.958}, "sites": [["Mg", "8a", 0.125, 0.125, 0.125], ["Cu", "16d", 0.5, 0.5, 0.5]], "relaxed_in": "r²SCAN", "starting_structure": "a measured one from the Crystallography Open Database", "slab": {"atoms": 24, "thickness_A": 13.9, "surface_cell": {"a": 4.92, "b": 4.92, "gamma": 90.0}}}, "ground_state": {"method": "r²SCAN", "program": "dft", "energy_above_hull_meV_per_atom": 0, "magnetic_order": "none"}, "notes_on_the_results": {"notes": ["Another cut of this face gives 1.43 J/m².", "Another cut of this face gives 1.45 J/m²."]}, "run_times": {"this_property": ["The learned potential PET-OMat, first guess at the structure, which DFT may not use (6 atoms): 11 s on 4 vCPUs (AMD EPYC).", "The learned potential PET-OMat, screening and relaxations of candidate slabs, 3 runs (at most 112 atoms): from 37 s (1 face) to 1.7 min (7 faces) on 16 vCPUs (Intel Xeon), summing to 3.1 min.", "r²SCAN relaxation in a fixed cell, 8 runs (cell with vacuum, 4 steps): from 23 s (24 atoms, 64 k-points) to 1.9 min (48 atoms, 40 k-points) on 16 vCPUs, summing to 8.8 min.", "r²SCAN single point, 11 runs: from 24 s (12 atoms, 1,216 k-points) to 2.7 min (48 atoms, 77 k-points, cell with vacuum) on 16 vCPUs, summing to 11 min.", "r²SCAN single point, 3 runs (6 atoms): from 41 s (2,057 k-points) to 76 s (2,376 k-points) on 4 vCPUs (AMD EPYC), summing to 2.7 min.", "Together these used 6.3 vCPU-hours.", "These runs were for 8 cuts of its faces together."]}}